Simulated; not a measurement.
{"material": "amorphous Si₇₃Mg₂₇ oxide", "family": "silicate glasses and oxynitrides", "design": {"base": "Si", "second": "Mg", "second_percent": 27, "third": null, "third_percent": 0, "fourth": null, "fourth_percent": 0, "nitrogen": 0}, "nominal_atomic_percent": {"Mg": 9.89, "O": 63.37, "Si": 26.74}, "method": "One cell of this glass, which learned potentials quenched from the melt and DFT then relaxed. One cell's values scatter about the glass's. Springs kept the hot anions from pairing. So fast a quench leaves more disorder than a real glass has, and the composition may really crystallise or unmix. VASP then calculated the cells in r²SCAN+rVV10 at one k-point, without spin. A cell counts as relaxed if no force is over 0.15 eV/Å. A learned potential proposes how the ions follow a strain or a field, and directions in which it slides are pinned. That can leave one cell's modulus a fifth too high. The moduli are Voigt's averages, an upper bound. Neighbours are counted within 1.32 times the cation's usual distance to its three nearest anions, and their means are over the cations. The mean bond length averages each kind of bond's median. The formation energy is from the elements' crystals and molecules, whose runs had their own cutoff and k-meshes, with no correction. The electrons' responses are plain r²SCAN's. The spectrum is of independent electrons on a finer mesh, with the empty bands raised by HSE06's shift. Tauc's line is fitted where α is 30,000 to 200,000 per cm, and no gap is given where it ends well below the cells' lowest transitions. The index is at 633 nm, from ε∞ in a finite field, with that spectrum's dispersion.", "check_against_measurements": {"summary": "Against measurements on dense films and bulk glasses of oxides and oxynitrides, this method's mean error, and its root-mean-square error in a change, were: density 1% low and 5% (45 cases); Young's modulus 18% low and 21% (29 cases); index 1% high and 3% (34 cases); dielectric constant κ 3% low and 37% (76 cases); Tauc gap 13% low and 23% (31 cases, and 1 with no value). Over amorphous materials of all sorts, they were 1% high and 2% for 50 bond lengths, and 1% high and 13% for 53 coordination numbers. No formation energy or thermal conductivity was compared.", "properties": {"density": {"bar": "met", "least_change_taken_as_resolved": "12%"}, "Young's modulus": {"bar": "missed, with an error in a change of 21% (23% among films), against a bar of 11% and 64% for predicting no change", "least_change_taken_as_resolved": "26%"}, "refractive index": {"bar": "missed, with an error in a change of 4.1% among films, against a bar of 3.5% and 19% for predicting no change", "least_change_taken_as_resolved": "7%"}, "dielectric constant κ": {"bar": "missed, with an error in a change of 37% (45% among films), against a bar of 15% and 90% for predicting no change", "least_change_taken_as_resolved": "57%"}, "Tauc gap": {"bar": "missed, with an error in a change of 23%, against a bar of 9% and 39% for predicting no change", "least_change_taken_as_resolved": "26%"}, "mean bond length": {"bar": "missed, with an error in a change of 2.7% among films, against a bar of 2% and 22% for predicting no change", "least_change_taken_as_resolved": "4%"}, "mean coordination number": {"bar": "missed, with an error in a change of 13% (15% among films), against a bar of 10% and 69% for predicting no change", "least_change_taken_as_resolved": "17%"}}}, "atoms_in_the_cell": {"Mg": 10, "O": 64, "Si": 27}, "density_g_per_cm3": 2.364, "youngs_modulus_gpa": 73.412, "mean_coordination": 4.108, "mean_bond_length_angstrom": 1.736, "formation_energy_ev_per_atom": -2.957, "static_dielectric_constant": 4.871, "refractive_index": 1.502, "tauc_gap_ev": 6.335, "bulk_modulus_gpa": 54.342, "shear_modulus_gpa": 28.793, "electronic_dielectric_constant": 2.23, "hse06_gap_between_levels_at_gamma_ev": 5.495, "failures": [], "structure_from_the_learned_potential": {"cubic_cell_side_angstrom": 11.256, "positions_angstrom": {"Mg": [[1.156, 7.731, 6.894], [7.033, 0.454, 11.225], [9.253, 2.708, 5.574], [3.104, 3.056, 8.596], [10.096, 5.561, 9.079], [8.177, 4.679, 10.974], [5.461, 1.932, 9.968], [2.698, 2.104, 3.762], [0.419, 3.187, 10.929], [9.174, 1.723, 1.817]], "O": [[3.616, 2.529, 5.381], [8.709, 6.47, 10.179], [3.263, 8.131, 4.503], [10.935, 6.476, 7.602], [1.436, 9.538, 6.559], [5.848, 0.542, 7.039], [2.906, 5.128, 9.383], [10.399, 4.094, 6.359], [5.009, 4.801, 5.007], [1.735, 1.657, 0.353], [5.114, 6.142, 8.224], [1.521, 0.375, 4.924], [5.585, 8.847, 3.744], [6.25, 4.7, 0.548], [4.058, 8.677, 10.606], [1.983, 6.98, 11.08], [8.908, 3.944, 9.362], [5.959, 1.954, 0.736], [0.818, 6.17, 5.406], [8.485, 11.209, 1.128], [3.072, 0.462, 7.134], [6.17, 3.493, 2.949], [7.662, 8.88, 2.134], [10.202, 9.214, 1.548], [7.627, 4.755, 4.736], [3.79, 2.681, 10.461], [3.457, 2.563, 2.069], [1.189, 10.417, 0.948], [2.748, 7.191, 7.677], [2.115, 4.207, 0.427], [2.834, 10.915, 10.184], [6.47, 7.224, 11.121], [7.451, 1.72, 9.787], [9.583, 6.389, 5.351], [8.152, 3.253, 1.087], [1.082, 9.149, 3.223], [9.888, 1.653, 8.699], [10.127, 1.008, 5.328], [6.24, 6.639, 2.383], [5.194, 2.759, 8.094], [0.575, 0.636, 7.35], [1.136, 2.592, 9.076], [0.079, 4.795, 3.229], [0.699, 2.307, 3.674], [2.491, 4.533, 4.354], [3.163, 8.496, 1.791], [5.426, 11.088, 10.397], [5.405, 7.918, 6.297], [7.592, 7.449, 4.39], [1.791, 6.663, 2.97], [0.295, 0.262, 9.985], [10.766, 2.884, 1.35], [3.251, 4.595, 7.009], [0.291, 5.1, 10.265], [7.363, 6.314, 6.801], [4.417, 10.194, 5.617], [6.352, 2.581, 5.424], [10.902, 0.065, 2.953], [8.292, 9.066, 10.847], [6.969, 7.999, 8.692], [9.436, 2.83, 3.52], [4.209, 6.364, 0.711], [4.473, 9.894, 8.309], [7.825, 2.458, 7.332]], "Si": [[3.505, 5.897, 8.039], [6.573, 3.244, 1.407], [10.846, 3.294, 2.906], [4.241, 10.141, 9.903], [1.669, 11.079, 6.503], [0.064, 0.89, 4.34], [1.295, 5.532, 3.979], [4.676, 8.717, 5.081], [10.708, 5.635, 6.236], [6.175, 7.152, 7.52], [7.671, 7.704, 10.15], [0.202, 1.32, 8.721], [2.977, 2.76, 0.591], [4.484, 10.921, 7.053], [6.264, 3.902, 4.496], [3.329, 7.696, 0.392], [8.692, 9.597, 1.105], [6.207, 2.131, 7.0], [1.824, 5.429, 10.601], [6.786, 7.979, 3.127], [3.604, 4.095, 5.476], [1.546, 0.162, 10.993], [8.514, 2.458, 8.848], [8.01, 6.219, 5.322], [5.782, 6.226, 0.896], [2.359, 8.155, 3.155], [0.215, 10.015, 2.167]]}}, "structure_relaxed_by_dft": {"cubic_cell_side_angstrom": 11.247, "positions_angstrom": {"Mg": [[1.144, 7.733, 6.905], [7.02, 0.445, 11.212], [9.255, 2.703, 5.585], [3.102, 3.068, 8.597], [10.082, 5.56, 9.07], [8.194, 4.682, 10.987], [5.456, 1.944, 9.966], [2.7, 2.097, 3.765], [0.409, 3.185, 10.915], [9.155, 1.715, 1.826]], "O": [[3.625, 2.518, 5.382], [8.698, 6.466, 10.164], [3.259, 8.121, 4.501], [10.933, 6.474, 7.602], [1.454, 9.53, 6.536], [5.857, 0.545, 7.036], [2.89, 5.131, 9.379], [10.407, 4.08, 6.371], [5.004, 4.807, 5.012], [1.734, 1.66, 0.357], [5.108, 6.127, 8.216], [1.538, 0.387, 4.917], [5.582, 8.838, 3.739], [6.239, 4.692, 0.548], [4.054, 8.673, 10.595], [1.964, 6.987, 11.074], [8.902, 3.94, 9.366], [5.956, 1.948, 0.735], [0.83, 6.159, 5.404], [8.477, 11.202, 1.128], [3.082, 0.467, 7.129], [6.154, 3.493, 2.948], [7.654, 8.865, 2.123], [10.194, 9.202, 1.539], [7.623, 4.755, 4.724], [3.785, 2.693, 10.453], [3.458, 2.572, 2.075], [1.191, 10.412, 0.948], [2.745, 7.192, 7.664], [2.104, 4.21, 0.432], [2.817, 10.904, 10.156], [6.461, 7.217, 11.113], [7.448, 1.711, 9.776], [9.592, 6.371, 5.351], [8.145, 3.254, 1.101], [1.077, 9.132, 3.222], [9.883, 1.661, 8.664], [10.13, 1.006, 5.336], [6.228, 6.626, 2.381], [5.188, 2.761, 8.09], [0.584, 0.627, 7.347], [1.143, 2.589, 9.07], [0.078, 4.79, 3.225], [0.702, 2.303, 3.66], [2.492, 4.518, 4.351], [3.167, 8.495, 1.791], [5.409, 11.089, 10.386], [5.401, 7.9, 6.286], [7.6, 7.44, 4.382], [1.8, 6.649, 2.958], [0.277, 0.279, 9.987], [10.748, 2.88, 1.342], [3.246, 4.589, 7.007], [0.277, 5.093, 10.26], [7.364, 6.303, 6.799], [4.426, 10.189, 5.608], [6.348, 2.585, 5.418], [10.897, 0.06, 2.954], [8.279, 9.065, 10.83], [6.951, 7.999, 8.683], [9.427, 2.823, 3.53], [4.193, 6.354, 0.702], [4.475, 9.88, 8.296], [7.819, 2.471, 7.324]], "Si": [[3.496, 5.894, 8.034], [6.56, 3.244, 1.409], [10.833, 3.289, 2.901], [4.232, 10.134, 9.888], [1.683, 11.074, 6.494], [0.071, 0.888, 4.336], [1.3, 5.523, 3.973], [4.672, 8.706, 5.077], [10.718, 5.623, 6.24], [6.169, 7.141, 7.514], [7.657, 7.7, 10.137], [0.202, 1.322, 8.707], [2.972, 2.769, 0.594], [4.493, 10.913, 7.045], [6.257, 3.908, 4.492], [3.321, 7.694, 0.39], [8.681, 9.587, 1.099], [6.203, 2.137, 6.993], [1.809, 5.433, 10.599], [6.781, 7.967, 3.124], [3.601, 4.087, 5.477], [1.543, 0.166, 10.983], [8.508, 2.458, 8.839], [8.015, 6.215, 5.319], [5.767, 6.218, 0.892], [2.359, 8.144, 3.151], [0.215, 10.001, 2.164]]}}, "run_times": ["melt and quench on the learned potential PET-MAD-S 1.6 (with VASP's single points, to correct its pressure), 6 runs (101 atoms): 3,367 to 7,083 s each on 4 vCPUs (AMD EPYC, Intel Xeon).", "r²SCAN+rVV10 relaxation in VASP, 6 runs (101 atoms): 248 to 867 s each on 16 vCPUs (AMD EPYC, Intel Xeon).", "r²SCAN response to a field in VASP, 4 runs (101 atoms): 742 to 1,487 s each on 16 vCPUs (AMD EPYC, Intel Xeon).", "r²SCAN+rVV10 force constants in VASP, 4 runs (101 atoms): 431 to 743 s each on 16 vCPUs (AMD EPYC, Intel Xeon).", "r²SCAN+rVV10 elastic constants in VASP, 6 runs (101 atoms): 826 to 1,144 s each on 16 vCPUs (AMD EPYC, Intel Xeon).", "HSE06 levels in VASP, 4 runs (101 atoms): 132 to 254 s each on 16 vCPUs (AMD EPYC).", "r²SCAN optical spectrum in VASP, 4 runs (101 atoms): 482 to 607 s each on 16 vCPUs (AMD EPYC)."]}